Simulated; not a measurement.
{"formula": "Mg4AgAu3", "space_group": "R-3m", "property": "plasma frequency and Fermi velocity", "method": {"name": "r²SCAN", "program": "The DFT code and BoltzTraP2 26.3.1", "known_error": "In our tests on 28 metals, its plasma frequencies missed the measured ones by 13% in the median and were mostly too high, most of all in the magnets Fe and FeSn, at 1.7 and 2.6 times the measured."}, "notes": ["BoltzTraP2 interpolated the bands from 396 irreducible k-points. The sums over the Fermi surface are at 300 K, without spin–orbit coupling. The plasma frequency is Drude's, unscreened. All electrons are taken to have one mean free path λ, which isn't calculated. Correlations that make electrons heavier are left out."], "structure": {"cell": {"a": 4.632, "c": 22.748}, "sites": [["Mg", "6c", 0, 0, 0.1271], ["Mg", "6c", 0, 0, 0.3771], ["Ag", "3a", 0, 0, 0], ["Au", "3b", 0, 0, 0.5], ["Au", "6c", 0, 0, 0.2537]], "relaxed_in": "r²SCAN", "starting_structure": "a calculated one from the Alexandria database"}, "values": {"plasma_frequency_eV": 7.83, "rms_fermi_velocity_1e5_m_per_s": 12.4, "resistivity_times_mean_free_path_1e-16_ohm_m2": 10.3, "lowest_plasma_frequency_eV": 7.47, "highest_plasma_frequency_eV": 8.01, "resistivity_times_mean_free_path_along_best_axis_1e-16_ohm_m2": 9.91, "resistivity_times_mean_free_path_along_worst_axis_1e-16_ohm_m2": 11.3}, "ground_state": {"method": "r²SCAN", "program": "dft", "energy_above_hull_meV_per_atom": 1, "magnetic_order": "none"}, "notes_on_the_results": {"notes": ["The plasma frequency is 8.01 eV in the ab plane and 7.47 along c, with a root mean square of 7.83. On their own k-mesh, these sums have 0.27 states per eV and atom at the Fermi level.", "The resistivity times λ is 9.91 × 10⁻¹⁶ Ω m² in the ab plane and 11.3 along c, with a harmonic mean of 10.3."]}, "run_times": {"this_property": ["r²SCAN single point with band energies, 2 runs (8 atoms, 392 k-points): 16 s (bands at 58 k-points) and 24 s (bands at 144 k-points) on 4 vCPUs (AMD EPYC).", "r²SCAN single point with band energies, 3 runs (8 atoms, 392 k-points): from 12 s to 13 s (both of those: bands at 320 k-points) on 16 vCPUs (AMD EPYC), summing to 38 s.", "BoltzTraP2, band interpolation and Boltzmann transport, 3 runs (8 atoms, 5 bands): from 11 s (144 irreducible k-points) to 17 s (58 irreducible k-points) on 4 vCPUs (AMD EPYC), summing to 44 s.", "Together these used 16 vCPU-minutes."]}}